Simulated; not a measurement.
{"formula": "Sr2V3O8(OH)", "space_group": "P2_1/m", "property": "Bader charges", "method": {"name": "r²SCAN+U (U = 1 eV on V), with Bader's analysis of the density", "program": "our DFT code", "known_error": "In our tests on over 100 crystals, our DFT code's and VASP's mean charges of an element differed by 0.01 e in the median, and by about 0.3 e at most, in perchlorates, where our DFT code's match a calculation with all the electrons."}, "notes": ["Sites are numbered by element in the order of the structure's list, and are given only where an element's atoms differ by 0.05 e or more.", "A Bader charge is not an oxidation state: in a salt it's usually smaller, and in an alloy it also counts how the atoms share the space.", "Our own script averages the atoms' charges, and gives any maximum of the density on a bond between two like atoms of a non-metal or metalloid to those atoms.", "The remaining notes are on the crystal's structure and ground state.", "In our tests on oxides, the gap in r²SCAN with a U missed measured ones by 0.5 eV on average, and was about as often too wide as too narrow.", "r²SCAN+U can choose the wrong magnetic order, or give one to a crystal that really has none."], "structure": {"cell": {"a": 7.611, "b": 6.116, "c": 8.773, "beta": 111.88}, "sites": [["Sr", "2e", 0.2628, 0.25, 0.7514], ["Sr", "2e", 0.6712, 0.25, 0.5902], ["V", "2a", 0, 0, 0], ["V", "2e", 0.0393, 0.25, 0.3407], ["V", "2e", 0.4434, 0.25, 0.1761], ["O", "2e", 0.1953, 0.25, 0.0575], ["O", "2e", 0.2705, 0.25, 0.4553], ["O", "2e", 0.5471, 0.25, 0.0375], ["O", "2e", 0.8183, 0.25, 0.9205], ["O", "2e", 0.9247, 0.25, 0.4701], ["O", "4f", 0.0144, 0.5117, 0.7801], ["O", "4f", 0.4889, 0.527, 0.7003], ["H", "2e", 0.7135, 0.25, 0.9621]], "relaxed_in": "r²SCAN+U (U = 1 eV on V)", "starting_structure": "a measured one from the Crystallography Open Database"}, "values": {"mean_charges_e": {"Sr": 1.69, "V": 2.18, "O": -1.17, "H": 0.64}, "charges_of_unlike_sites_e": {"V1": 2.0, "V2": 2.26, "V3": 2.27, "O1": -1.24, "O2": -1.09, "O3": -1.1, "O4": -1.31, "O5": -1.1, "O6": -1.2, "O7": -1.15}, "mean_basin_volumes_Å3": {"Sr": 16.8, "V": 7.5, "O": 14.7, "H": 1.4}}, "ground_state": {"method": "r²SCAN+U", "program": "our DFT code", "energy_above_hull_meV_per_atom": 0, "magnetic_order": "antiferromagnetic"}, "run_times": {"this_property": ["Our DFT code, r²SCAN+U single point with Bader charges (30 atoms, 120 k-points, spin-polarised): 1.8 min on 16 vCPUs (AMD EPYC)."]}}